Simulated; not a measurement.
{"formula": "CaMg2Cu3", "space_group": "P6_3/mmc", "property": "orbital make-up of the electronic states", "method": {"name": "r²SCAN, with Löwdin's projections of the states", "program": "our DFT code", "known_error": "In our tests on 61 crystals, our DFT code and VASP agreed within 0.05 eV on a centre and 1 point on a share nine times in ten, but another choice of orbitals often changes a share by 10 to 60% of itself, and typically moves a centre by 0.1 eV, or by 0.3 for an early metal's d and 0.7 for a metal's p."}, "notes": ["Our DFT code projects the states on free atoms' orbitals, made orthogonal by Löwdin's method, and our own script averages over energy, so counts and shares are approximate.", "A shell's centre is the mean energy of the middle 80% of its filled states, over all its element's atoms, and its marks are the means around their 10% and 90% points. Its count includes its share of the bonds, so a formally empty shell has one too.", "Energies are from the Fermi level, and states are counted down to −12 eV. A shell may have gaps between its marks, so its centre is a mean and needn't be a level. Weight in a distant band can pull a mark far out, and the centre too.", "Densities of states are of both spins, and are converged to about 5%, except beside narrow peaks and in dips. Those at the Fermi level are averaged over about 0.1 eV, so beside a steep edge they take in its tail.", "The empty d shell of Ca is projected on for the shares, and not for the counts.", "The d shell of Ca is wide enough to take in part of the neighbours' states, so its weight at the Fermi level can be too high."], "caution": "Some of these results are doubtful; see the notes after them.", "values": {"filled_shells": {"Cu 3d": {"electrons_per_atom": 9.9, "centre_eV": -2.99, "lower_mark_eV": -3.5, "upper_mark_eV": -2.4}}, "states_at_the_fermi_level_per_eV_per_atom": 0.38, "mean_states_per_eV_per_atom_in_ranges_from_the_fermi_level": {"−1.5 to 0 eV": 0.37, "−0.3 to 0 eV": 0.4, "0 to 0.3 eV": 0.37, "0 to 1.5 eV": 0.37}, "shares_at_the_fermi_level_percent": {"Ca 3d": 23, "Cu 3d": 8, "the rest": 69}, "states_at_the_fermi_level_per_eV_per_atom_of_its_element": {"Ca 3d": 0.53, "Cu 3d": 0.058}}, "structure": {"cell": {"a": 4.525, "c": 12.158}, "sites": [["Ca", "2b", 0, 0, 0.25], ["Mg", "4f", "1/3", "2/3", 0.0719], ["Cu", "2a", 0, 0, 0], ["Cu", "4f", "1/3", "2/3", 0.642]], "relaxed_in": "r²SCAN", "starting_structure": "a calculated one from the Alexandria database"}, "ground_state": {"method": "r²SCAN", "program": "our DFT code", "energy_above_hull_meV_per_atom": 101, "magnetic_order": "none"}, "notes_on_the_results": {"notes": ["Within 1.5 eV of the Fermi level the density of states, per eV and atom and averaged over about 0.1 eV, is highest (0.45) at −0.35 eV. Within 1.5 eV of the Fermi level it is lowest (0.28) at −1.00 eV.", "The rest of the states lies in shells that aren't named, such as most elements' outer s, or in no orbital, as between the atoms. At the Fermi level it is so large that the named shells are a poor description. Most metals' empty p shells aren't projected on, so their neighbours' counts and shares take in part of that weight."]}, "run_times": {"this_property": ["Our DFT code, r²SCAN single point with density of states, 2 runs (12 atoms, 243 k-points, 1,734-point k-mesh for the density of states): 27 to 32 s each on 16 vCPUs (Intel Xeon).", "Of these, the runs added for the analysis of the shells (methods run: r²SCAN) used 8.5 vCPU-minutes.", "Of these, the runs added for the analysis of the Fermi level (methods run: r²SCAN) used 7.2 vCPU-minutes.", "A calculation may also rest on runs that weren't added for it."]}}